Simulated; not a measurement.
{"formula": "FeSO4·4H2O", "space_group": "P2_1/c", "property": "relaxed structure and formation energy", "method": {"name": "r²SCAN+U+rVV10 (U = 2.5 eV on Fe)", "program": "dft", "known_error": "On molecular and organic crystals with hydrogen in our tests, none with a Hubbard U, it put 14 formation energies 0.1 eV per atom below their measured enthalpies, and made volumes 5% too small, on average. Its competing phases and elements may have used any of our builds. Put on one zero, their energies agreed within 0.13 meV per atom in nine of ten, but about one magnetic run in fifty ended in another state."}, "notes": ["The hull is built from a list of measured and predicted phases of these elements, in the same method. Most of those were relaxed by a learned potential and then loosely by DFT, which in a few left the potential's cell as it was.", "The energies of the metals with a U, and of O₂, F₂ and Cl₂, each have a shift that is fitted to measured formation enthalpies.", "The formation energy leaves out zero-point energy, which matters with so much hydrogen.", "A label such as H1 counts that element's sites, in the structure's order.", "The formation energy is relative to Fe's fitted energy, H₂ molecules, orthorhombic S₈ and O₂'s fitted energy.", "Our list of phases has no other structure of this formula, so none was compared.", "In our tests on oxides, the gap in r²SCAN with a U missed measured ones by 0.5 eV on average, and was about as often too wide as too narrow.", "r²SCAN+U+rVV10 can choose the wrong magnetic order, or give one to a crystal that really has none."], "caution": "Some of these results are doubtful; see the notes after them.", "structure": {"cell": {"a": 5.855, "b": 13.439, "c": 9.88, "beta": 127.1}, "sites": [["Fe", "4e", 0.1497, 0.1019, 0.2201], ["H", "4e", 0.0377, 0.7635, 0.2133], ["H", "4e", 0.132, 0.5154, 0.1695], ["H", "4e", 0.097, 0.0879, 0.4756], ["H", "4e", 0.1346, 0.193, 0.7233], ["H", "4e", 0.3361, 0.6808, 0.0447], ["H", "4e", 0.3708, 0.0876, 0.042], ["H", "4e", 0.3587, 0.5971, 0.9408], ["H", "4e", 0.4865, 0.1833, 0.1557], ["S", "4e", 0.3767, 0.6118, 0.6768], ["O", "4e", -0.0177, 0.075, 0.3541], ["O", "4e", 0.0273, 0.2491, 0.2181], ["O", "4e", 0.2427, 0.5535, 0.7405], ["O", "4e", 0.2724, 0.5745, 0.5072], ["O", "4e", 0.3067, 0.7176, 0.6708], ["O", "4e", 0.3194, 0.1407, 0.0853], ["O", "4e", 0.3067, 0.098, 0.7054], ["O", "4e", 0.4287, 0.6182, 0.0547]], "relaxed_in": "r²SCAN+U+rVV10 (U = 2.5 eV on Fe)", "before_relaxation": {"source": "a measured one from the Crystallography Open Database", "space_group": "P2_1/c", "cell": {"a": 5.979, "b": 13.648, "c": 9.933, "beta": 126.58}, "sites": [["Fe", "4e", 0.1505, 0.1026, 0.2183], ["H", "4e", 0.047, 0.742, 0.225], ["H", "4e", 0.121, 0.517, 0.177], ["H", "4e", 0.125, 0.07, 0.485], ["H", "4e", 0.13, 0.19, 0.759], ["H", "4e", 0.303, 0.671, 0.037], ["H", "4e", 0.333, 0.098, 0.017], ["H", "4e", 0.388, 0.596, 0.953], ["H", "4e", 0.41, 0.198, 0.092], ["S", "4e", 0.3743, 0.6096, 0.6764], ["O", "4e", 0, 0.0729, 0.3585], ["O", "4e", 0.0334, 0.25, 0.216], ["O", "4e", 0.2517, 0.5484, 0.7446], ["O", "4e", 0.2563, 0.5768, 0.5026], ["O", "4e", 0.3112, 0.7133, 0.6812], ["O", "4e", 0.3171, 0.1391, 0.0859], ["O", "4e", 0.3185, 0.0953, 0.7135], ["O", "4e", 0.4416, 0.6254, 0.0579]]}}, "values": {"formation_energy_eV_per_atom": -1.28, "energy_above_hull_meV_per_atom": 0, "band_gap_eV": 3.63, "gap_is_direct": true, "least_direct_gap_eV": 3.63, "density_g_per_cm3": 2.4, "volume_Å3_per_atom": 8.61, "magnetic_order": "antiferromagnetic", "kind_of_order_is_decided_in_this_method": false, "net_moment_μB_per_formula_unit": 0.0, "dimensions_of_bonding": 0, "is_polar": false, "nearest_neighbours_Å": {"H–O": 0.97, "S–O": 1.47, "Fe–O": 2.1}, "neighbours": {"Fe": "6 O at 2.10 to 2.15 Å [FeO₆ octahedron, angles 83 to 96°]", "H1, H3, H5, H7 and H8": "1 O at 0.97 to 0.98 Å, facing 1 O at 1.76 to 1.92 Å (O–H···O 144 to 177°)", "H2 and H4": "1 O at 0.98 Å, facing 1 O at 1.70 to 1.75 Å (O–H···O 172 to 174°)", "H6": "1 O at 0.97 Å, facing 1 O at 2.23 Å (O–H···O 132°)", "S": "4 O (1 at 1.47, 1 at 1.48 and 2 at 1.49 Å)", "O1, O2, O6 and O8": "2 H at 0.97 to 0.98 Å (108° apart) and 1 Fe at 2.10 to 2.15 Å", "O3 and O4": "1 S at 1.48 to 1.49 Å and 1 Fe at 2.14 Å (S–O–Fe 124 to 130°)", "O5 and O7": "1 S at 1.47 to 1.49 Å"}, "lowest_mixture_of_other_formulas": [{"formula": "FeSO4·7H2O", "space_group": "P2_1/c", "share_of_atoms": 0.75, "formation_energy_eV_per_atom": -1.216}, {"formula": "FeSO4·H2O", "space_group": "C2/c", "share_of_atoms": 0.25, "formation_energy_eV_per_atom": -1.474}], "energy_above_that_mixture_meV_per_atom": 0}, "measured": ["Measured at an unlisted temperature: a = 5.979 Å, b = 13.648 Å, c = 9.933 Å and β = 126.58° (Baur, Acta Crystallographica, 1962; COD 9007473). The relaxed volume is 4.7% smaller. In the measured cell, the relaxed fractional coordinates put every atom but H within 0.12 Å of its measured place, and every H within 0.56 Å. A measured place of H is often rough, above all where it was found with X-rays, which hardly see H and put it too near the atom that it is bonded to.", "The measured enthalpy of formation is −1.226 eV per atom, at 298 K, taken here to be of the form with space group P2_1/c (quoted by Hemingway et al., 2002).", "A measured enthalpy of formation is usually for about 298 K, and from the elements in their standard states. It includes zero-point motion and the heat that the compound and its elements take up from 0 K, which a calculated formation energy leaves out.", "Measured: density 2.29 g/cm³ (rozenite, calculated from unit cell, X-ray).", "Measured: density 2.28 g/cm³ (rozenite, calculated from X-ray cell).", "Measured: formation enthalpy -2129 kJ/mol for FeSO4(H2O)4 (rozenite, 298 K).", "Measured: formation enthalpy -508.9 kcal/mol for FeSO4(H2O)4, or -1.226 eV/atom (298.15 K).", "Measured: volume 9.04 Å³/atom (diffraction)."], "notes_on_the_results": {"notes": ["DFT reaches this structure both by itself and after a learned potential has taken the relaxation's first steps. No distortion of lower symmetry was looked for, except any that an order of spins or orbitals brings, so the crystal may be unstable against one.", "The lowest orders that were compared lie within 1 meV per magnetic atom of each other, so in this method the crystal would order only below about 10 K, if at all, unless other pairs of spins couple more strongly.", "Through its 6 O, Fe shares corners with 2 S. Through its 4 O, S shares corners with 2 Fe.", "The strongest bonds, judged by their lengths, form separate Fe₂H₁₆S₂O₁₆ groups, and the shortest contact between those is H–O at 1.70 Å. Between atoms other than H it is O–O at 2.68 Å.", "The relaxed crystal is itself among the listed phases, one from the Materials Project, and the Materials Project or the COD lists a sample in its space group.", "The magnetic order is undecided, since the lowest states are too close to rank with confidence.", "Occupations of the d shells' natural orbitals, out of 1 for each spin, with U = 2.5 eV on Fe: Fe, majority 1.00 × 3, 0.99 × 2 and minority 0.99, 0.09 × 2, 0.03, 0.02.", "The electrons with a U may settle in several states, and this is the lowest that a search found in this cell.", "The band gap is direct, at Γ. The valence bands are as high at the zone-boundary point k = (0, 0, 0.5), to within 0.01 eV. Here k is in the reciprocal axes of the conventional cell."]}, "run_times": {"relaxation_and_ground_state": ["The learned potential PET-OMat, first guess at the structure, which DFT may not use (72 atoms): 21 s on 4 vCPUs (AMD EPYC).", "r²SCAN+U+rVV10 single point, 24 runs: from 10 s (72 atoms, 12 k-points, light settings) to 47 s (72 atoms, 12 k-points, spin-polarised, light settings) on 16 vCPUs, summing to 13 min.", "r²SCAN+U+rVV10 search for the lowest filling of the orbitals, 3 runs (72 atoms, 4 k-points, spin-polarised, light settings): 23 s to 2.7 min each on 16 vCPUs, summing to 5.8 min.", "r²SCAN+U+rVV10 relaxation, 5 runs (72 atoms, spin-polarised): from 32 s (12 k-points, 7 steps) to 6.3 min (84 k-points, 2 steps) on 16 vCPUs, summing to 15 min.", "r²SCAN+U+rVV10 single point with band energies, 2 runs (72 atoms, 84 k-points, spin-polarised): 2.6 min (bands at 24 k-points) and 4.3 min (bands at 57 k-points) on 16 vCPUs (Intel Xeon).", "Together these used 11 vCPU-hours."]}}